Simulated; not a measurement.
{"formula": "SrAu6Zn", "space_group": "P4/mmm", "property": "optical response and colour of a metal", "method": {"name": "r²SCAN", "program": "dft", "known_error": "In our tests on 21 metals, its reflectance near 633 nm missed the measured one by 4 percentage points in the median, but by 19 to 28 in copper, TiN and AuAl₂, and in an earlier test by 38 in VN."}, "notes": ["The spectrum is that of independent particles, without local fields or spin–orbit coupling. The free electrons' damping isn't calculated, but taken as 0.1 eV. The transitions between bands are smeared by 0.1 eV, and their lifetimes, which would smooth peaks and dips, are left out.", "A reflectance is a flat surface's at normal incidence, and the colour is that of its mirror reflection in daylight. They and ε are means over polarisations. The film is free-standing and has that mean ε, and the sunlight is AM1.5G. The sphere is far smaller than the wavelength, and a value for a range is a mean over photon energy.", "r²SCAN puts the filled d bands of Au too high, so any transitions from them begin too low, in a true metal by some tenths of an eV.", "The lowest plasmon is taken as the first energy at which ε₁ rises through zero with an ε₂ under 2, or under 5 if that zero is sharp."], "structure": {"cell": {"a": 4.095, "c": 9.914}, "sites": [["Sr", "1a", 0, 0, 0], ["Au", "2h", 0.5, 0.5, 0.1352], ["Au", "4i", 0, 0.5, 0.3344], ["Zn", "1b", 0, 0, 0.5]], "relaxed_in": "r²SCAN", "starting_structure": "a calculated one from the Alexandria database"}, "values": {"unscreened_plasma_energy_of_free_electrons_eV": 5.28, "least_unscreened_plasma_energy_over_polarisations_eV": 5.16, "polarisation_of_plasmon_and_onset": "none, as they are those of the mean ε", "lowest_plasmon_eV": null, "interband_onset_eV": null, "reflectance_percent": {"450 nm": 47, "550 nm": 66, "633 nm": 73, "650 nm": 74}, "permittivity_at_633_nm": {"ε1": -12, "ε2": 9.9}, "interband_ε2": {"0.5 eV": 62, "0.75 eV": 56, "1 eV": 45, "1.25 eV": 29, "1.5 eV": 19, "2 eV": 9.2, "3 eV": 6.6, "5 eV": 4.7}, "plasmonic_quality_−ε1/ε2_at_633_nm": 1.2, "colour_CIELAB": {"L*": 85, "a*": 0, "b*": 17, "C*": 17}, "sunlight_absorbed_by_an_opaque_piece_percent": 30, "daylight_through_a_10_nm_film_percent": 41, "width_of_hyperbolic_range_eV": 0.0, "absorption_of_a_small_sphere_in_water_um2_per_um3": {"400 to 700 nm": 31, "700 to 1350 nm": 3.5}, "mean_interband_ε2_from_800_to_2500_nm": 41}, "ground_state": {"method": "r²SCAN", "program": "dft", "energy_above_hull_meV_per_atom": 75, "magnetic_order": "none"}, "notes_on_the_results": {"notes": ["The free electrons' plasma energy is 5.28 eV (5.3 across c and 5.2 along c). The mean ε₁ first rises through zero at 7.30 eV, but with an ε₂ of 2.6 that is too damped to count as a plasmon. With such a loss a zero counts only if its width is under a fifth of its energy, and this one's width is 4.69 eV. The mean ε has no plasmon up to 23 eV.", "The mean ε₂ of the transitions between bands is already over 1 at 0.3 eV, the lowest energy that is looked at, so no onset is given.", "At 633 nm, depending on the polarisation, it reflects 75% across c and 69% along c, a contrast of 7 points by the unrounded values.", "The absorption of a small sphere of it in water has no strong, clear peak between 0.5 and 5 eV, but rises to 80 μm² per μm³ by 5 eV. The sphere's plasmon needs ε₁ near −3.5 and a small ε₂.", "From 5.01 eV to 5.73 eV, ε₁ is negative for one polarisation and positive for another, and that is the widest of several such stretches. But to count as hyperbolic it has to be larger in size than ε₂ in both, and no such range is 0.05 eV wide. Within that stretch it comes nearest at 5.56 eV, where ε is −0.86 + 4.3i across c and 0.41 + 5.2i along c."]}, "run_times": {"this_property": ["r²SCAN single point with independent-particle optics (8 atoms, 384 k-points, 192-point k-mesh for the optics, 123 bands, k·p interpolation between the k-points): 67 s on 4 vCPUs (Intel Xeon)."]}}